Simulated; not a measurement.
{"formula": "BaCuO2", "space_group": "P3_121", "property": "orbital make-up of the electronic states", "method": {"name": "r²SCAN+U (U = 3 eV on Cu), with Löwdin's projections of the states", "program": "our DFT code", "known_error": "In our tests on eleven compounds of Cr to Ni, VASP's U, which acts on other orbitals than our DFT code's, gave the d states 1 to 9 points more of the valence edge, in one made the lowest empty state another band's, and moved the d states' centre up by up to 0.4 eV and the anion's p down by up to 0.6 in the five where those were compared, while another choice of orbitals often changes a share by 10 to 60% of itself."}, "notes": ["Our DFT code projects the states on free atoms' orbitals, made orthogonal by Löwdin's method, and our own script averages over energy, so counts and shares are approximate.", "A shell's centre is the mean energy of the middle 80% of its filled states, over all its element's atoms, and its marks are the means around their 10% and 90% points. Its count includes its share of the bonds, so a formally empty shell has one too.", "What a shell has below the lowest energy that is counted, as in the 2s bands of N, O and F, is left out, so its count can be short.", "Energies are from the valence-band top, and states are counted down to −12 eV, or −17 for Ba 5p. A shell may have gaps between its marks, so its centre is a mean and needn't be a level. Weight in a distant band can pull a mark far out, and the centre too.", "The U lowers the filled states of the shell that it acts on and raises the empty ones, so these figures depend on its size.", "The shares of the highest filled and the lowest empty state are means over any states that are degenerate with them. Those within 0.3 eV can differ, since a flatter band nearby can outweigh that state.", "The rest of the states lies in shells that aren't named, such as most elements' outer s, or in no orbital, as between the atoms. Most metals' empty p shells aren't projected on, so their neighbours' counts and shares take in part of that weight.", "The empty d shell of Ba is projected on for the shares, and not for the counts.", "The d shell of Ba is wide enough to take in part of the neighbours' states, so its weight in the filled states can be too high.", "These states are calculated without spin–orbit coupling, which would split Ba 5p.", "The remaining notes are on the crystal's structure and ground state.", "A non-collinear magnetic order, of which none was calculated, may be lower.", "In our tests on ten oxides and oxychlorides of divalent Cu, the gap in r²SCAN with a U missed measured ones by 0.4 eV on average, and was from 1.0 too narrow to 0.4 too wide.", "r²SCAN+U can choose the wrong magnetic order, or give one to a crystal that really has none."], "caution": "The crystal's structure or ground state is in some doubt; see the notes after the results.", "values": {"filled_shells": {"Ba 5p": {"electrons_per_atom": 5.9, "centre_eV": -11.41, "lower_mark_eV": -11.8, "upper_mark_eV": -10.5}, "Cu 3d": {"electrons_per_atom": 9.2, "centre_eV": -3.68, "lower_mark_eV": -5.3, "upper_mark_eV": -1.2}, "O 2p": {"electrons_per_atom": 5.3, "centre_eV": -2.37, "lower_mark_eV": -5.1, "upper_mark_eV": -0.7}}, "shares_within_0.3_eV_of_the_valence_band_top_percent": {"O 2p": 65, "Cu 3d": 29, "Ba 5d": 2, "the rest": 4}, "shares_within_0.3_eV_of_the_conduction_band_bottom_percent": {"Cu 3d": 55, "O 2p": 29, "Ba 5d": 5, "the rest": 11}, "shares_of_the_highest_filled_state_percent": {"O 2p": 63, "Cu 3d": 31, "Ba 5d": 4, "the rest": 2}, "shares_of_the_lowest_empty_state_percent": {"Cu 3d": 30, "O 2p": 25, "Ba 5d": 11, "the rest": 34}, "other_spins_edge_below_the_valence_band_top_eV": 0.12, "other_spins_edge_above_the_conduction_band_bottom_eV": 1.95, "top_and_bottom_have_opposite_spins": false}, "structure": {"cell": {"a": 5.759, "c": 6.892}, "sites": [["Ba", "3a", 0.3488, 0, "1/3"], ["Cu", "3b", 0.3953, 0, "5/6"], ["O", "6c", 0.1397, 0.6904, 0.9604]], "relaxed_in": "r²SCAN+U (U = 3 eV on Cu)", "starting_structure": "a calculated one from the Alexandria database"}, "ground_state": {"method": "r²SCAN+U", "program": "our DFT code", "energy_above_hull_meV_per_atom": 86, "magnetic_order": "ferromagnetic", "kind_of_order_is_decided_in_this_method": false}, "notes_on_the_results": {"notes": ["The highest energy at which Ba 5p holds most of the states is −11.10 eV, and the next band begins 4.80 eV above that.", "The remaining notes are on the crystal's structure and ground state.", "The crystal lies 86 meV per atom above another structure of this formula, one from the Materials Project in space group Cmcm.", "The magnetic order is undecided, since the lowest states are too close to rank with confidence.", "The gap depends on the order: in r²SCAN+U and on the same k-points, another state, with opposed spins and no net moment, has a gap that is 0.35 eV wider.", "The electrons with a U may settle in several states, and this is the lowest that a search found in this cell."]}, "run_times": {"this_property": ["Our DFT code, r²SCAN+U single point with density of states, 2 runs (12 atoms, 180 k-points, 968-point k-mesh for the density of states, spin-polarised): 56 to 57 s each on 16 vCPUs (AMD EPYC).", "Of these, the runs added for the analysis of the shells (methods run: r²SCAN+U) used 15 vCPU-minutes.", "Of these, the runs added for the analysis of the band edges (methods run: r²SCAN+U) used 15 vCPU-minutes.", "A calculation may also rest on runs that weren't added for it."]}}